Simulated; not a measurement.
{"formula": "PrPt3B", "space_group": "P4mm", "property": "Seebeck coefficient against doping and temperature", "of": {"carriers": "holes"}, "method": {"name": "Boltzmann equation at a constant relaxation time, on HSE06's bands without spin–orbit coupling, as our own script fitted them to its levels and r²SCAN's", "program": "Our DFT code and BoltzTraP2 26.3.1", "known_error": "In our tests on five undoped semimetals at 300 K, it had the wrong sign in two, and missed the measured coefficients by 8 to 79 μV/K, while it gave another, Fe₂VAl, a false gap of about 1 eV. In later tests with our DFT code on ScAs and WSi₂, whose bands overlap by over 1 eV, it had the right signs, and missed their small coefficients by up to 7 μV/K. Our only test on a doped crystal whose bands overlap by over 0.1 eV in r²SCAN was Cu₃SbSe₄, which is really a semiconductor, and there it missed measured coefficients by up to 370 μV/K. Those tests were with spin–orbit coupling."}, "notes": ["Each mass is that of one parabolic band with as many holes and the same conductivity or Seebeck coefficient. Those are of the holes alone, and count the undoped crystal's own among them.", "The values without an axis are for grains of all orientations side by side.", "While one sign of carrier conducts, the coefficient depends on how the relaxation time changes with energy, and not on its length. The second set of values has scattering in proportion to the density of states, which in doped crystals missed measurements by more, nearly always falling short, and sometimes had the wrong sign. Among undoped semimetals it had the measured sign in CoSi, NbP, NbAs, TaAs and ScAs, but on r²SCAN's bands not in Fe₂VAl.", "Doping only moves the Fermi level in the static crystal's bands, which is crude at 10²¹ per cm³. Phonon drag and polarons are left out, and whether the crystal can be so doped or so heated isn't calculated.", "The remaining notes are on the crystal's structure and ground state.", "Pr is calculated as trivalent, with its 4f electrons held in the core, so their moment and levels are left out. Its PAW file is pslibrary's, regenerated with an added f projector that was set by agreement with VASP.", "The ground state's values with spin–orbit coupling are our DFT code's without it, plus the changes that VASP finds in r²SCAN, since our DFT code can't add it with our PAW files that hold 4f electrons in the core."], "caution": "Some of these results are doubtful; see the notes after them.", "structure": {"cell": {"a": 4.036, "c": 5.092}, "sites": [["Pr", "1a", 0, 0, 0], ["Pt", "1b", 0.5, 0.5, 0.116], ["Pt", "2c", 0.5, 0, 0.5165], ["B", "1b", 0.5, 0.5, 0.7028]], "relaxed_in": "r²SCAN", "starting_structure": "a measured one from the Crystallography Open Database"}, "values": {"net_doping_per_cm3": [1e+18, 1e+19, 1e+20, 1e+21], "seebeck_coefficient_microvolt_per_K": {"300 K": [0, 0, 0, 3], "600 K": [1, 1, 1, 4], "900 K": [1, 1, 2, 6]}, "seebeck_coefficient_with_scattering_by_density_of_states_microvolt_per_K": {"300 K": [2, 2, 1, -2], "600 K": [4, 4, 3, -4], "900 K": [7, 7, 5, -4]}, "seebeck_coefficient_by_axis_microvolt_per_K": {"a": {"300 K": [1, 1, 1, 4], "600 K": [2, 3, 3, 6], "900 K": [4, 4, 5, 9]}, "c": {"300 K": [-1, -1, 0, 0], "600 K": [-3, -2, -2, 1], "900 K": [-5, -5, -4, 2]}}, "conductivity_over_relaxation_time_1e18_per_ohm_m_s": {"300 K": [340, 340, 340, 340], "600 K": [340, 340, 340, 350], "900 K": [340, 340, 340, 350]}, "conductivity_over_relaxation_time_by_axis_1e18_per_ohm_m_s": {"a": {"300 K": [330, 330, 330, 340], "600 K": [330, 330, 330, 340], "900 K": [330, 330, 330, 340]}, "c": {"300 K": [360, 350, 350, 350], "600 K": [360, 360, 360, 360], "900 K": [360, 360, 360, 360]}}, "undoped_seebeck_coefficient_microvolt_per_K": {"300 K": 0, "600 K": 1, "900 K": 1}, "undoped_seebeck_coefficient_with_scattering_by_density_of_states_microvolt_per_K": {"300 K": 2, "600 K": 4, "900 K": 7}, "undoped_seebeck_coefficient_by_axis_microvolt_per_K": {"a": {"300 K": 1, "600 K": 2, "900 K": 4}, "c": {"300 K": -1, "600 K": -3, "900 K": -5}}, "undoped_conductivity_over_relaxation_time_1e18_per_ohm_m_s": {"300 K": 340, "600 K": 340, "900 K": 340}, "undoped_conductivity_over_relaxation_time_by_axis_1e18_per_ohm_m_s": {"a": {"300 K": 330, "600 K": 330, "900 K": 330}, "c": {"300 K": 360, "600 K": 360, "900 K": 360}}, "undoped_carriers_of_each_sign_per_cm3": {"300 K": 2e+21, "600 K": 2e+21, "900 K": 2e+21}, "fermi_level_below_the_valence_band_top_eV": {"300 K": [1.31, 1.31, 1.32, 1.46], "600 K": [1.31, 1.31, 1.32, 1.46], "900 K": [1.31, 1.31, 1.32, 1.46]}, "conductivity_mass_in_electron_masses": {"300 K": [0.36, 0.36, 0.36, 0.37], "600 K": [0.36, 0.36, 0.36, 0.37], "900 K": [0.36, 0.36, 0.36, 0.37]}, "seebeck_mass_in_electron_masses": {"300 K": [0.51, 0.51, 0.52, 0.68], "600 K": [0.54, 0.54, 0.55, 0.66], "900 K": [0.56, 0.56, 0.57, 0.67]}, "highest_power_factor_over_relaxation_time_1e10_W_per_m_K2_s": {"300 K": 0.25, "600 K": 0.65, "900 K": 1.4}, "doping_at_that_power_factor_per_cm3": {"300 K": 1e+21, "600 K": 1e+21, "900 K": 1e+21}, "seebeck_coefficient_at_that_power_factor_microvolt_per_K": {"300 K": 3, "600 K": 4, "900 K": 6}, "overlap_of_these_bands_eV": 2.59}, "ground_state": {"method": "r²SCAN", "program": "our DFT code", "energy_above_hull_meV_per_atom": 0, "magnetic_order_without_4f_moments": "none"}, "notes_on_the_results": {"notes": ["The bands are r²SCAN's, corrected by a fit to HSE06's own levels at 86 k-points. Near the edges the fit misses a point that is left out of it by about 1 meV, on average.", "The bands have an overlap of 2.59 eV, against an overlap of 2.22 eV in r²SCAN. A narrow gap or an overlap can change much with the method, and these results with it. The 4f electrons of Pr are held in the core. That leaves out their moments, which would scatter the carriers, and their levels, which may lie in the gap and trap them.", "Within 0.3 eV of their top, the valence bands have maxima at Z (one valley). Valleys with a barrier of under 15 meV between them count as one.", "These bands leave out spin–orbit coupling, which our DFT code can't give with the PAW files that we made to hold 4f in the core. It would change the coefficient wherever it splits or moves a band's edge. In VASP's r²SCAN, the bands have an overlap of 2.07 eV with it, and an overlap of 2.22 eV without.", "BoltzTraP2 interpolated the bands from 810 k-points that symmetry leaves distinct, and misses further points in and around the overlap by about 5 meV.", "If the real crystal has a gap, even HSE06 may leave it too narrow or closed, since the structure was relaxed without one, which can move the bonds that set it.", "The undoped crystal's own electrons and holes change the coefficient by 10 μV/K or more up to 10²⁰ per cm³ at 300 K, up to 10²¹ at 600 K and up to 10²¹ at 900 K, and the second set's often at heavier doping and lower temperature too. Those values hang on the overlap, and on giving electrons and holes the same relaxation time.", "The undoped values hang on the overlap, and the coefficient above all on the assumption that electrons and holes have the same relaxation time.", "The highest power factor is sought among the dopings of 10¹⁷ to 10²¹ per cm³ that give the coefficient the carriers' own sign, and leave the Fermi level within 0.5 eV of the overlap. At 300, 600 and 900 K it is still rising at one of those limits. At 300, 600 and 900 K its coefficient is under 100 μV/K in size, so the carriers' own conduction of heat would leave a poor thermoelectric."]}, "run_times": {"this_property": ["Our DFT code, r²SCAN single point with band energies, 8 runs (5 atoms, 600 k-points): from 6 s (bands at 4 k-points) to 12 s (bands at 268 k-points) on 4 vCPUs (AMD EPYC), summing to 70 s.", "Gaussian-process model of a hybrid's correction to the bands, 4 runs: 1 s each on 4 vCPUs (AMD EPYC), summing to 4 s.", "Our DFT code, HSE06 single point with band energies, 3 runs (5 atoms, 100 k-points, light settings): from 67 s (bands at 20 k-points) to 2.5 min (bands at 28 k-points) on 16 vCPUs (Intel Xeon), summing to 5.1 min.", "BoltzTraP2, band interpolation and Boltzmann transport (5 atoms, 11 bands, 810 irreducible k-points): 40 s on 4 vCPUs (AMD EPYC).", "BoltzTraP2, band interpolation and search for valleys (5 atoms, 11 bands, 810 irreducible k-points): 30 s on 4 vCPUs (AMD EPYC).", "Together these used 91 vCPU-minutes."]}}